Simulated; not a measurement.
{"material": "amorphous Y₀.₉Ge₀.₁O₁.₅₅ on SiGe₃", "family": "amorphous insulators on silicon, germanium and other cubic channels", "design": {"channel": "SiGe3", "host": "Y", "guest": "Ge", "share": 0.1, "nitrogen": 0}, "what": "one cell of amorphous Y₀.₉Ge₀.₁O₁.₅₅", "formula": "Y36Ge4O62", "method": "Quenched from the melt with the learned potential PET-MAD, which also gave the vibrations, and relaxed with its cell in r²SCAN (our DFT code). The gap with vibrations is from one snapshot, so its difference from the gap at rest is noisy. A gap is at Γ. It passes over one filled level for every 20 anions, and up to as many empty ones that are spread over fewer than ten atoms. The optical permittivity is from r²SCAN in VASP.", "check_against_measurements": {"summary": "This method failed its check, against internal photoemission from one group on 12 channels and photoemission from seven groups on silicon. Between channels, a change in the insulator's conduction edge over the channel's valence edge was 0.68 eV off (root mean square), where 0.5 was allowed and predicting no change gives 0.70. A change of insulator was 0.69 eV off for electrons, against 0.64, and 0.87 for holes, against 0.92. Without silica, both were about twice as far off as predicting no change. Against internal photoemission, the conduction edges of insulators other than silica lay 0.5 eV too low on silicon, on average, and 0.5 eV too high on germanium. Barriers for holes were 0.7 eV too high on average, and Al₂O₃'s and HfO₂'s on silicon 0.9 to 2.3 eV too high. Nine of the alloy channels weren't compared, SiGe among them. The channel's gap, which the barrier for electrons subtracts, is unchecked, as are the density, the permittivity and the bonds.", "properties": {}}, "caveats": ["By our own rule, a cell is partly crystallised if its cations' strongest Bragg peak is over half a perfect crystal's. Glassy ones have 0.15 to 0.4 of it, and some lie between.", "The hybrid's gaps of these glasses can miss those of real films by about 2 eV either way. Silica's is 9.9 eV against a measured 8.9 (Afanas'ev and Stesmans, 2000)."], "quench_ps": 13.8, "partly_crystallised": false, "density_g_cm3": 4.891, "optical_permittivity_zz": 3.644, "gap_ev": {"r2scan": 4.013, "hse06": 5.022, "dielectric_dependent_pbe0": 5.98, "dielectric_dependent_pbe0_with_vibrations": 5.787}, "cations": {"Ge": {"anions_around": 4.25, "median_bond_angstrom": 1.785}, "Y": {"anions_around": 6.278, "median_bond_angstrom": 2.285}}, "largest_force_left_ev_angstrom": 0.033, "structure_from_learned_potential": {"lattice_angstrom": [[11.521, 0.0, 0.0], [0.0, 11.521, 0.0], [0.0, 0.0, 11.521]], "sites_fractional": [["Y", 0.0027, 0.1167, 0.5577], ["O", 0.9476, 0.0339, 0.1913], ["Y", 0.016, 0.3596, 0.3764], ["O", 0.9044, 0.2585, 0.251], ["Y", 0.7725, 0.3839, 0.1982], ["O", 0.5285, 0.8861, 0.7715], ["O", 0.3101, 0.5576, 0.7721], ["O", 0.9774, 0.894, 0.9382], ["O", 0.0013, 0.711, 0.5347], ["Y", 0.977, 0.5538, 0.6452], ["Ge", 0.5474, 0.5968, 0.0955], ["Y", 0.4858, 0.3188, 0.0996], ["O", 0.8645, 0.353, 0.0299], ["O", 0.413, 0.1514, 0.1703], ["Y", 0.3458, 0.7759, 0.1305], ["O", 0.4044, 0.1919, 0.4757], ["O", 0.9945, 0.7798, 0.2992], ["Y", 0.5614, 0.0408, 0.1646], ["Y", 0.8686, 0.8275, 0.4725], ["O", 0.397, 0.7088, 0.9316], ["O", 0.1474, 0.508, 0.9897], ["O", 0.1288, 0.1689, 0.9379], ["Y", 0.2093, 0.6843, 0.8843], ["Y", 0.3991, 0.6461, 0.5925], ["Y", 0.4969, 0.3636, 0.4406], ["O", 0.2081, 0.027, 0.4237], ["Y", 0.8158, 0.1103, 0.3278], ["Y", 0.2857, 0.1839, 0.3075], ["O", 0.4737, 0.7394, 0.4495], ["O", 0.1181, 0.5508, 0.2506], ["O", 0.3642, 0.4844, 0.5133], ["O", 0.8789, 0.4931, 0.3294], ["O", 0.18, 0.7613, 0.0517], ["O", 0.8967, 0.8622, 0.6711], ["Y", 0.6145, 0.8064, 0.3459], ["Ge", 0.7665, 0.5327, 0.4254], ["O", 0.4253, 0.933, 0.0541], ["Ge", 0.3875, 0.9329, 0.7474], ["Y", 0.5055, 0.25, 0.7727], ["Y", 0.3066, 0.1032, 0.0135], ["Y", 0.7446, 0.2481, 0.6076], ["O", 0.0613, 0.6896, 0.7675], ["Y", 0.1065, 0.8311, 0.6518], ["O", 0.7483, 0.6837, 0.416], ["O", 0.3014, 0.3073, 0.0368], ["Y", 0.8362, 0.9495, 0.0632], ["Y", 0.3376, 0.8765, 0.4277], ["Y", 0.0276, 0.1883, 0.1118], ["Y", 0.7266, 0.9543, 0.7068], ["O", 0.1857, 0.0733, 0.1665], ["O", 0.2365, 0.8021, 0.2875], ["O", 0.7212, 0.9529, 0.2489], ["O", 0.7062, 0.3155, 0.8038], ["O", 0.8506, 0.5585, 0.7913], ["O", 0.1187, 0.0259, 0.681], ["O", 0.5821, 0.365, 0.6193], ["O", 0.666, 0.1874, 0.4338], ["O", 0.5341, 0.6145, 0.7277], ["O", 0.8858, 0.1123, 0.9798], ["O", 0.5922, 0.6209, 0.9481], ["O", 0.8954, 0.249, 0.486], ["O", 0.3871, 0.3579, 0.2757], ["Y", 0.2475, 0.445, 0.1679], ["Y", 0.569, 0.8361, 0.948], ["O", 0.1416, 0.2992, 0.2451], ["Y", 0.1251, 0.6627, 0.4022], ["O", 0.6649, 0.0069, 0.0114], ["O", 0.7391, 0.8451, 0.8695], ["Y", 0.2181, 0.4046, 0.6023], ["Y", 0.0389, 0.6794, 0.1399], ["O", 0.3901, 0.9678, 0.5951], ["O", 0.6644, 0.2249, 0.1562], ["O", 0.2392, 0.7462, 0.5365], ["O", 0.3566, 0.0706, 0.8045], ["O", 0.7991, 0.4925, 0.5709], ["O", 0.0877, 0.4943, 0.4993], ["O", 0.0828, 0.4276, 0.755], ["O", 0.6167, 0.4678, 0.1251], ["O", 0.2729, 0.8331, 0.7651], ["O", 0.6518, 0.4539, 0.3673], ["Y", 0.9611, 0.472, 0.9246], ["Y", 0.5501, 0.0586, 0.4959], ["O", 0.6921, 0.9153, 0.5144], ["O", 0.1475, 0.2484, 0.5179], ["O", 0.5657, 0.7384, 0.1562], ["O", 0.9171, 0.6361, 0.0098], ["Y", 0.2751, 0.1265, 0.6102], ["O", 0.8674, 0.1103, 0.7008], ["Y", 0.0908, 0.9513, 0.2864], ["Y", 0.7259, 0.2096, 0.9657], ["Y", 0.6806, 0.4911, 0.7357], ["Ge", 0.454, 0.5819, 0.8565], ["O", 0.398, 0.5745, 0.1279], ["O", 0.3167, 0.2861, 0.7181], ["O", 0.5269, 0.2044, 0.952], ["O", 0.4881, 0.9567, 0.3358], ["Y", 0.0065, 0.0567, 0.8443], ["O", 0.613, 0.1145, 0.6721], ["O", 0.9467, 0.9971, 0.427], ["Y", 0.8928, 0.748, 0.8502], ["Y", 0.2461, 0.3808, 0.8748], ["O", 0.4559, 0.4314, 0.8932]]}, "structure_after_r2scan": {"lattice_angstrom": [[11.599, -0.317, 0.381], [-0.317, 11.478, 0.134], [0.381, 0.134, 11.456]], "sites_fractional": [["Y", 0.0124, 0.1099, 0.5494], ["O", 0.9549, 0.0229, 0.1877], ["Y", 0.0114, 0.3705, 0.3624], ["O", 0.902, 0.2586, 0.2399], ["Y", 0.7602, 0.3732, 0.2005], ["O", 0.5274, 0.8909, 0.771], ["O", 0.3111, 0.5469, 0.7935], ["O", 0.9727, 0.9049, 0.9246], ["O", 0.0072, 0.7085, 0.5408], ["Y", 0.9716, 0.5492, 0.647], ["Ge", 0.552, 0.6051, 0.1001], ["Y", 0.4878, 0.3253, 0.0959], ["O", 0.8344, 0.3622, 0.0215], ["O", 0.4113, 0.1533, 0.1741], ["Y", 0.3392, 0.7674, 0.1281], ["O", 0.4134, 0.1902, 0.4736], ["O", 0.0006, 0.7656, 0.3073], ["Y", 0.5584, 0.0465, 0.1652], ["Y", 0.8754, 0.8185, 0.4781], ["O", 0.3907, 0.7074, 0.934], ["O", 0.1263, 0.4924, 0.999], ["O", 0.1324, 0.1849, 0.931], ["Y", 0.2009, 0.673, 0.8931], ["Y", 0.3973, 0.6514, 0.6002], ["Y", 0.4891, 0.3726, 0.4448], ["O", 0.2075, 0.0183, 0.4215], ["Y", 0.8272, 0.0968, 0.3321], ["Y", 0.2826, 0.185, 0.3145], ["O", 0.474, 0.7462, 0.4529], ["O", 0.1208, 0.5378, 0.2629], ["O", 0.3617, 0.4899, 0.5196], ["O", 0.8801, 0.5036, 0.3093], ["O", 0.1694, 0.7402, 0.0674], ["O", 0.8951, 0.8576, 0.6676], ["Y", 0.6219, 0.8139, 0.3468], ["Ge", 0.7698, 0.5346, 0.4184], ["O", 0.4217, 0.9346, 0.0572], ["Ge", 0.3889, 0.932, 0.7492], ["Y", 0.5028, 0.248, 0.771], ["Y", 0.3235, 0.1046, 0.0139], ["Y", 0.7503, 0.2567, 0.5991], ["O", 0.0555, 0.6818, 0.7774], ["Y", 0.1077, 0.8288, 0.6597], ["O", 0.7471, 0.6841, 0.4156], ["O", 0.3081, 0.3161, 0.0328], ["Y", 0.8324, 0.9561, 0.0597], ["Y", 0.3411, 0.8802, 0.4287], ["Y", 0.038, 0.1834, 0.1133], ["Y", 0.7316, 0.9593, 0.7018], ["O", 0.1892, 0.0745, 0.1612], ["O", 0.2445, 0.8009, 0.2933], ["O", 0.7227, 0.9608, 0.2381], ["O", 0.7065, 0.311, 0.7921], ["O", 0.8365, 0.5616, 0.7906], ["O", 0.1179, 0.0251, 0.6803], ["O", 0.5803, 0.3651, 0.6155], ["O", 0.6843, 0.1907, 0.4247], ["O", 0.5344, 0.6265, 0.7235], ["O", 0.8889, 0.1254, 0.9842], ["O", 0.5899, 0.638, 0.9492], ["O", 0.9107, 0.242, 0.4806], ["O", 0.3836, 0.3608, 0.2771], ["Y", 0.2503, 0.4423, 0.1683], ["Y", 0.5661, 0.8436, 0.9483], ["O", 0.1408, 0.2912, 0.2486], ["Y", 0.1344, 0.6608, 0.4066], ["O", 0.6651, 0.0144, 0.0072], ["O", 0.7387, 0.8553, 0.8686], ["Y", 0.2086, 0.4, 0.6041], ["Y", 0.018, 0.6494, 0.1579], ["O", 0.3908, 0.9682, 0.5961], ["O", 0.6483, 0.2293, 0.1452], ["O", 0.2406, 0.7431, 0.5447], ["O", 0.3594, 0.07, 0.8046], ["O", 0.8047, 0.4856, 0.56], ["O", 0.0843, 0.487, 0.5019], ["O", 0.0707, 0.4224, 0.7572], ["O", 0.6173, 0.4785, 0.1321], ["O", 0.2702, 0.8299, 0.7719], ["O", 0.6548, 0.4518, 0.3683], ["Y", 0.9461, 0.4787, 0.9223], ["Y", 0.558, 0.0645, 0.495], ["O", 0.7056, 0.9244, 0.5036], ["O", 0.1646, 0.2401, 0.5184], ["O", 0.5682, 0.7468, 0.1592], ["O", 0.9115, 0.6402, 0.0127], ["Y", 0.2809, 0.1269, 0.6167], ["O", 0.8713, 0.1104, 0.6993], ["Y", 0.0966, 0.9412, 0.2792], ["Y", 0.7242, 0.2096, 0.9573], ["Y", 0.6658, 0.4894, 0.7417], ["Ge", 0.455, 0.5848, 0.8589], ["O", 0.4002, 0.5755, 0.1304], ["O", 0.3109, 0.2871, 0.7202], ["O", 0.5154, 0.1987, 0.9522], ["O", 0.4998, 0.9621, 0.3411], ["Y", 0.0055, 0.0716, 0.8396], ["O", 0.6174, 0.1161, 0.6674], ["O", 0.9565, 0.989, 0.4214], ["Y", 0.8825, 0.7496, 0.8526], ["Y", 0.2188, 0.362, 0.8799], ["O", 0.498, 0.4374, 0.8768]]}, "run_times": ["r²SCAN and HSE06 on the channel's crystal in our DFT code (8 atoms): 227 s on 16 vCPUs (AMD EPYC).", "melt, quench and vibrations of the glass with PET-MAD, 6 runs (102 atoms): 1,871 to 2,414 s each on 4 vCPUs (AMD EPYC).", "r²SCAN relaxation of the glass in our DFT code, 6 runs (102 atoms): 98 to 624 s each on 16 vCPUs (AMD EPYC, Intel Xeon).", "levels of the glass in our DFT code, once with HSE06 and twice with dielectric-dependent PBE0, 6 runs (102 atoms): 243 to 531 s each on 16 vCPUs (AMD EPYC, Intel Xeon).", "melt and quench of the insulator on the channel with PET-MAD, 10 runs (224 atoms): 868 to 2,345 s each on 16 vCPUs (AMD EPYC).", "r²SCAN relaxation of the stack in our DFT code, 10 runs (224 atoms): 247 to 515 s each on 16 vCPUs (AMD EPYC, Intel Xeon)."]}